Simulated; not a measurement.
{"material": "amorphous SiO₂/largely crystalline HfO₂ with an oxide layer of 75% Tl and 25% Lu", "family": "dipole layers between amorphous silica and largely crystalline hafnia", "design": {"dopant": "Tl", "codopant": "Lu", "share": 25}, "added_cations_1e14_per_cm2": {"Lu": 1.81, "Tl": 5.44}, "method": "Learned potentials made this structure. NEP89 quenched the two films, and PET-MAD relaxed them, and then, with every mass set to 25 u, melted the middle of the stack at 5000 K, held it at 3200 K for 4.5 ps, cooled it to 1400 K in 9 ps and then to 100 K, and relaxed it. r²SCAN at 500 eV (PAW, Γ point, dipole correction) then relaxed it for up to 12 steps, towards 0.12 eV/Å. Atoms tagged 0 stayed where the potentials put them, and those tagged 2 moved as one body. The undoped stacks' and crystalline oxides' values were calculated beforehand in the DFT code, with the same PAW files. A threshold shift is the vacuum step of a blank, which is the same stack with a layer of HfO₂, less this stack's.", "check_against_measurements": "This method missed its check: for six elements, differences between mean shifts were 0.32 V off, where 0.25 was allowed and predicting no change gives 0.44. That supports a large change's direction, and not its size. The other quantities are unchecked. No measured shift was compared for Lu. No measured shift was compared for Tl.", "limits": "There is no silicon channel, gate metal or fixed charge, and the layer was put at the interface by hand. The potentials have no explicit long-range electrostatics. PET-MAD's energies favour large dipoles more than r²SCAN's do, so it probably exaggerates differences between layers. The slab's free faces can set its gap. The melt's height is fixed by an assumed volume for each oxide, which the added thickness mostly repeats.", "note": "This is one small glass. Its step scatters from glass to glass by 0.6 to 1.2 V, depending on the layer, so only the mean of many is a prediction. A state's shares are as the DFT code divides it among the atoms, and another division would give other shares.", "zero_of_the_shifts": "The blank only adds HfO₂ to HfO₂, which should shift nothing, yet its vacuum step lies 0.26 ± 0.05 V from that of the stack with no layer, for an unknown cause. So the zero of these shifts is unsure by about that much, and those from the blank were mostly more negative than the measured ones.", "threshold_shift_of_all_cells_V": {"mean": -0.872, "standard_error": 0.071, "cells": 125, "mean_from_the_stack_with_no_layer": -0.607}, "r2SCAN": {"vacuum_step_hafnia_less_silica_eV": -1.472, "slab_gap_eV": 3.187, "highest_filled_state_shares": {"O": 0.94, "Si": 0.04, "Hf": 0.01, "Tl": 0.01, "Lu": 0.0}, "lowest_empty_state_shares": {"O": 0.34, "Si": 0.02, "Hf": 0.04, "Tl": 0.58, "Lu": 0.02}, "threshold_shift_V": -0.155, "largest_force_left_eV_per_angstrom": 0.09, "dopants": {"Lu": {"effective_coordination_number": 4.66, "oxygen_bond_angstrom": 2.154, "share_of_its_oxygens_on_Si": 0.3, "share_of_its_oxygens_on_Hf": 0.8}, "Tl": {"effective_coordination_number": 3.94, "oxygen_bond_angstrom": 2.718, "share_of_its_oxygens_on_Si": 0.55, "share_of_its_oxygens_on_Hf": 0.65}}, "Si_O_Si_bridges": 43, "oxygens_on_one_Si": 10, "O_O_bonds": 0}, "structure_from_the_learned_potentials": {"cell_angstrom": [10.5, 10.5, 29.0], "elements": "O O O Si O Si Si Si O O O O O O Si O Si Si O O O O O O Si O Si O O Si Si Si O Si O O O Si Si O O O O O O O O Si O O O Si O Si O O O O O O Si O Si O Si O Si O Si O Si O O O O O O O Hf O O O O O O Hf Hf Hf O Hf O Hf O O Hf O O O O O O O O O O Hf O O Hf O O O O Hf O Hf Hf O O O O Hf O Hf O O Hf O O O Hf Hf O O Hf Hf Hf Hf O Hf Hf O O Hf Tl O Tl Tl O Tl O Lu Tl Lu O O Tl O", "tags": "10100011111111100111100011000101010111110011101110101110000000100111000011211211212212221111122212121121122211221111222221211221111121222221222111111111111111", "positions_angstrom": [[7.072, 8.095, 11.175], [4.009, 0.845, 5.731], [2.302, 1.263, 12.267], [4.506, 9.771, 5.846], [3.148, 3.468, 6.198], [2.521, 4.906, 6.795], [2.793, 5.644, 9.598], [9.03, 2.958, 9.182], [7.267, 0.308, 11.7], [3.404, 3.607, 12.95], [1.068, 3.705, 12.017], [8.333, 7.784, 19.712], [1.234, 5.16, 9.743], [9.462, 5.122, 11.024], [5.911, 1.238, 11.911], [4.399, 2.02, 8.091], [7.486, 9.611, 6.037], [4.072, 1.828, 9.659], [4.68, 0.196, 12.333], [3.48, 0.336, 9.996], [2.715, 7.291, 9.69], [7.993, 0.663, 5.896], [10.472, 0.589, 6.28], [8.596, 8.468, 5.623], [7.366, 9.577, 10.617], [6.841, 5.652, 10.38], [9.773, 7.464, 6.179], [3.448, 8.718, 5.135], [9.188, 4.302, 8.308], [3.206, 0.076, 11.57], [3.411, 1.947, 6.793], [7.897, 4.642, 11.04], [0.634, 7.739, 5.289], [2.468, 2.875, 11.886], [2.069, 1.305, 7.452], [1.918, 6.753, 12.178], [8.43, 9.197, 14.815], [1.865, 7.817, 10.987], [0.316, 4.269, 10.701], [7.821, 3.227, 10.218], [2.666, 6.396, 6.087], [0.243, 10.16, 8.676], [8.733, 9.36, 9.8], [2.908, 2.763, 10.301], [2.413, 9.201, 11.696], [9.349, 5.873, 6.106], [6.06, 9.916, 9.697], [8.288, 10.043, 16.133], [0.367, 8.11, 10.384], [8.902, 1.745, 8.174], [5.409, 2.01, 10.58], [9.834, 4.478, 6.82], [3.662, 5.065, 10.781], [6.518, 3.828, 13.638], [10.397, 2.843, 10.012], [1.863, 9.152, 6.975], [10.144, 7.732, 7.756], [6.03, 9.548, 5.264], [9.42, 3.087, 6.014], [0.948, 4.583, 6.968], [9.185, 1.55, 6.574], [3.348, 5.159, 8.152], [5.986, 7.033, 10.494], [7.209, 9.273, 7.6], [2.166, 7.961, 5.86], [6.152, 2.295, 13.118], [10.091, 8.752, 9.112], [7.625, 4.396, 12.601], [1.078, 0.036, 7.336], [4.611, 9.432, 7.443], [5.838, 8.989, 8.398], [5.655, 7.423, 8.786], [3.646, 1.904, 19.544], [8.539, 5.834, 18.178], [1.763, 4.23, 23.813], [5.803, 9.528, 18.256], [10.003, 7.181, 16.112], [4.202, 0.721, 23.863], [9.951, 0.697, 18.383], [1.03, 6.406, 17.905], [1.798, 2.484, 21.856], [2.742, 4.329, 18.908], [1.762, 0.73, 23.809], [7.015, 7.725, 23.814], [3.271, 9.931, 18.79], [5.64, 4.224, 22.34], [0.392, 4.227, 22.338], [8.308, 5.974, 23.438], [0.57, 4.208, 20.241], [7.343, 2.371, 19.766], [0.643, 9.399, 18.084], [7.036, 6.118, 19.552], [6.246, 2.322, 18.065], [4.205, 4.223, 23.864], [5.639, 0.723, 22.341], [9.453, 0.726, 23.865], [1.526, 9.48, 15.237], [1.8, 9.475, 21.855], [8.545, 9.341, 17.648], [9.456, 4.225, 23.863], [9.388, 0.804, 16.338], [0.456, 7.661, 20.148], [9.771, 2.478, 22.048], [8.89, 2.528, 18.388], [5.684, 6.432, 18.057], [8.306, 9.473, 23.439], [9.776, 9.478, 22.05], [4.523, 2.473, 22.05], [7.228, 9.438, 19.727], [3.909, 0.807, 16.552], [7.05, 5.976, 21.854], [9.774, 5.976, 22.044], [5.812, 7.792, 20.229], [3.681, 5.708, 12.708], [3.263, 8.31, 16.864], [2.272, 10.274, 16.857], [8.305, 2.475, 23.44], [4.525, 9.472, 22.047], [7.051, 9.47, 21.857], [7.014, 4.227, 23.81], [1.764, 7.724, 23.807], [4.814, 0.91, 18.366], [1.801, 5.972, 21.851], [1.76, 5.815, 19.68], [3.019, 7.51, 19.748], [4.525, 5.973, 22.047], [0.389, 0.729, 22.34], [1.261, 1.575, 17.823], [6.004, 0.766, 20.199], [6.552, 4.224, 20.099], [1.734, 9.232, 19.843], [1.879, 2.622, 19.57], [9.456, 7.723, 23.86], [8.519, 0.502, 19.831], [0.392, 7.724, 22.335], [5.643, 7.722, 22.34], [3.056, 5.972, 23.436], [3.055, 2.475, 23.439], [4.205, 7.722, 23.864], [9.742, 7.503, 18.101], [3.056, 9.472, 23.438], [7.048, 2.474, 21.857], [7.012, 0.724, 23.81], [4.484, 7.989, 18.467], [6.754, 6.347, 15.783], [6.907, 0.412, 16.107], [0.015, 0.138, 13.577], [5.23, 9.528, 14.763], [2.849, 6.063, 14.606], [10.182, 4.583, 16.687], [5.382, 4.96, 13.779], [7.699, 2.313, 16.524], [3.524, 3.884, 15.603], [1.696, 7.35, 15.748], [7.22, 3.712, 15.094], [0.742, 0.66, 20.161], [9.228, 7.267, 13.636], [4.881, 7.046, 11.665]]}, "structure_after_r2SCAN": {"cell_angstrom": [10.5, 10.5, 29.0], "elements": "O O O Si O Si Si Si O O O O O O Si O Si Si O O O O O O Si O Si O O Si Si Si O Si O O O Si Si O O O O O O O O Si O O O Si O Si O O O O O O Si O Si O Si O Si O Si O Si O O O O O O O Hf O O O O O O Hf Hf Hf O Hf O Hf O O Hf O O O O O O O O O O Hf O O Hf O O O O Hf O Hf Hf O O O O Hf O Hf O O Hf O O O Hf Hf O O Hf Hf Hf Hf O Hf Hf O O Hf Tl O Tl Tl O Tl O Lu Tl Lu O O Tl O", "tags": "10100011111111100111100011000101010111110011101110101110000000100111000011211211212212221111122212121121122211221111222221211221111121222221222111111111111111", "positions_angstrom": [[7.083, 8.065, 11.171], [4.009, 0.845, 5.731], [2.328, 1.172, 12.24], [4.506, 9.771, 5.846], [3.148, 3.468, 6.198], [2.521, 4.906, 6.795], [2.829, 5.604, 9.606], [9.051, 2.951, 9.173], [7.314, 0.271, 11.682], [3.503, 3.458, 12.871], [1.116, 3.644, 12.016], [8.639, 7.386, 19.5], [1.272, 5.13, 9.758], [9.509, 5.073, 11.014], [5.95, 1.186, 11.882], [4.399, 2.02, 8.091], [7.486, 9.611, 6.037], [4.085, 1.782, 9.648], [4.734, 0.138, 12.313], [3.526, 0.276, 9.979], [2.779, 7.245, 9.698], [7.993, 0.663, 5.896], [10.472, 0.589, 6.28], [8.596, 8.468, 5.623], [7.398, 9.538, 10.608], [6.909, 5.636, 10.339], [9.773, 7.464, 6.179], [3.448, 8.718, 5.135], [9.188, 4.302, 8.308], [3.265, 0.008, 11.554], [3.411, 1.947, 6.793], [7.936, 4.612, 11.018], [0.634, 7.739, 5.289], [2.494, 2.775, 11.853], [2.069, 1.305, 7.452], [1.983, 6.672, 12.166], [8.636, 8.828, 14.629], [1.929, 7.758, 10.99], [0.365, 4.217, 10.699], [7.846, 3.194, 10.217], [2.666, 6.396, 6.087], [0.243, 10.16, 8.676], [8.766, 9.302, 9.807], [2.887, 2.686, 10.261], [2.499, 9.124, 11.7], [9.349, 5.873, 6.106], [6.089, 9.899, 9.7], [8.554, 9.694, 15.938], [0.438, 8.09, 10.376], [8.902, 1.745, 8.174], [5.419, 1.976, 10.573], [9.834, 4.478, 6.82], [3.722, 4.97, 10.739], [6.624, 3.721, 13.624], [10.428, 2.816, 9.985], [1.863, 9.152, 6.975], [10.144, 7.732, 7.756], [6.03, 9.548, 5.264], [9.42, 3.087, 6.014], [0.948, 4.583, 6.968], [9.185, 1.55, 6.574], [3.348, 5.159, 8.152], [6.02, 6.996, 10.474], [7.209, 9.273, 7.6], [2.166, 7.961, 5.86], [6.238, 2.216, 13.093], [10.13, 8.734, 9.116], [7.682, 4.368, 12.581], [1.078, 0.036, 7.336], [4.611, 9.432, 7.443], [5.838, 8.989, 8.398], [5.655, 7.423, 8.786], [3.996, 1.527, 19.289], [8.838, 5.427, 17.978], [2.128, 3.809, 23.577], [6.131, 9.118, 18.008], [10.212, 6.832, 15.949], [4.567, 0.3, 23.627], [10.258, 0.309, 18.152], [1.312, 6.004, 17.676], [2.163, 2.062, 21.62], [3.065, 3.935, 18.645], [2.127, 0.309, 23.573], [7.38, 7.304, 23.578], [3.614, 9.554, 18.593], [6.005, 3.803, 22.104], [0.756, 3.806, 22.101], [8.673, 5.552, 23.201], [0.919, 3.794, 20.011], [7.681, 1.971, 19.537], [0.968, 8.991, 17.854], [7.333, 5.705, 19.313], [6.575, 1.957, 17.855], [4.57, 3.802, 23.628], [6.004, 0.301, 22.105], [9.817, 0.305, 23.629], [1.787, 9.204, 15.045], [2.165, 9.054, 21.619], [8.845, 8.998, 17.453], [9.82, 3.804, 23.627], [9.679, 0.436, 16.102], [0.782, 7.25, 19.919], [10.136, 2.057, 21.811], [9.221, 2.143, 18.163], [5.975, 6.022, 17.832], [8.671, 9.052, 23.203], [10.141, 9.057, 21.814], [4.888, 2.052, 21.814], [7.547, 9.044, 19.489], [4.244, 0.448, 16.327], [7.415, 5.555, 21.618], [10.139, 5.554, 21.808], [6.133, 7.399, 19.992], [3.779, 5.544, 12.676], [3.571, 7.959, 16.642], [2.601, 9.944, 16.644], [8.67, 2.054, 23.204], [4.889, 9.051, 21.811], [7.416, 9.048, 21.62], [7.379, 3.806, 23.574], [2.129, 7.303, 23.571], [5.166, 0.514, 18.12], [2.166, 5.551, 21.615], [2.087, 5.404, 19.433], [3.335, 7.099, 19.495], [4.89, 5.552, 21.811], [0.754, 0.308, 22.104], [1.581, 1.179, 17.59], [6.341, 0.352, 19.962], [6.865, 3.814, 19.891], [2.068, 8.825, 19.6], [2.227, 2.213, 19.331], [9.821, 7.302, 23.624], [8.854, 0.106, 19.617], [0.756, 7.303, 22.099], [6.008, 7.301, 22.104], [3.42, 5.551, 23.2], [3.419, 2.054, 23.202], [4.569, 7.301, 23.628], [10.032, 7.122, 17.936], [3.421, 9.05, 23.202], [7.413, 2.052, 21.621], [7.376, 0.303, 23.574], [4.802, 7.595, 18.226], [7.194, 6.174, 15.616], [7.189, 0.09, 15.925], [0.175, -0.192, 13.447], [5.576, 9.154, 14.501], [2.895, 5.717, 14.517], [10.472, 4.253, 16.389], [5.461, 4.819, 13.794], [8.0, 1.998, 16.299], [3.746, 3.599, 15.538], [1.88, 7.08, 15.627], [7.393, 3.544, 15.037], [1.079, 0.254, 19.922], [9.61, 6.946, 13.337], [4.938, 6.946, 11.668]]}, "run_times": ["melt and quench of 2 cells with the learned potential PET-MAD, 64 runs (158 atoms): 1,978 to 5,809 s each on 4 vCPUs (AMD EPYC, Intel Xeon).", "r²SCAN relaxation, 126 runs (158 atoms): 113 to 1,008 s each on 16 vCPUs (AMD EPYC, Intel Xeon).", "HSE06 single point, 3 runs (158 atoms): 393 to 486 s each on 16 vCPUs (AMD EPYC)."]}